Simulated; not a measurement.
{"formula": "Ba2Pd6AuSi", "space_group": "C2/m", "property": "orbital make-up of the electronic states", "method": {"name": "r²SCAN, with Löwdin's projections of the states", "program": "our DFT code", "known_error": "In our tests on 61 crystals, our DFT code and VASP agreed within 0.05 eV on a centre and 1 point on a share nine times in ten, but another choice of orbitals often changes a share by 10 to 60% of itself, and typically moves a centre by 0.1 eV, or by 0.3 for an early metal's d and 0.7 for a metal's p."}, "notes": ["Our DFT code projects the states on free atoms' orbitals, made orthogonal by Löwdin's method, and our own script averages over energy, so counts and shares are approximate.", "A shell's centre is the mean energy of the middle 80% of its filled states, over all its element's atoms, and its marks are the means around their 10% and 90% points. Its count includes its share of the bonds, so a formally empty shell has one too.", "Energies are from the Fermi level, and states are counted down to −12 eV, or −17 for Ba 5p and Si 3p. A shell may have gaps between its marks, so its centre is a mean and needn't be a level. Weight in a distant band can pull a mark far out, and the centre too.", "Densities of states are of both spins, and are converged to about 5%, except beside narrow peaks and in dips. Those at the Fermi level are averaged over about 0.1 eV, so beside a steep edge they take in its tail.", "The rest of the states lies in shells that aren't named, such as most elements' outer s, or in no orbital, as between the atoms. Most metals' empty p shells aren't projected on, so their neighbours' counts and shares take in part of that weight.", "The empty d shell of Ba is projected on for the shares, and not for the counts.", "The d shell of Ba is wide enough to take in part of the neighbours' states, so its weight at the Fermi level can be too high.", "These states are calculated without spin–orbit coupling, which would split Au 5d and Ba 5p."], "structure": {"cell": {"a": 11.844, "b": 5.595, "c": 8.458, "beta": 128.93}, "sites": [["Ba", "4i", 0.2686, 0, 0.8135], ["Pd", "4i", 0.254, 0, 0.3936], ["Pd", "8j", 0.0175, 0.246, 0.2941], ["Au", "2a", 0, 0, 0], ["Si", "2d", 0, 0.5, 0.5]], "relaxed_in": "r²SCAN", "starting_structure": "a calculated one from the Alexandria database"}, "values": {"filled_shells": {"Ba 5p": {"electrons_per_atom": 6.0, "centre_eV": -13.38, "lower_mark_eV": -13.5, "upper_mark_eV": -12.9}, "Pd 4d": {"electrons_per_atom": 9.5, "centre_eV": -2.64, "lower_mark_eV": -4.4, "upper_mark_eV": -1.3}, "Au 5d": {"electrons_per_atom": 9.7, "centre_eV": -4.31, "lower_mark_eV": -5.3, "upper_mark_eV": -2.3}, "Si 3p": {"electrons_per_atom": 2.7, "centre_eV": -3.68, "lower_mark_eV": -5.7, "upper_mark_eV": -0.7}}, "states_at_the_fermi_level_per_eV_per_atom": 0.32, "mean_states_per_eV_per_atom_in_ranges_from_the_fermi_level": {"−1.5 to 0 eV": 0.72, "−0.3 to 0 eV": 0.3, "0 to 0.3 eV": 0.33, "0 to 1.5 eV": 0.34}, "shares_at_the_fermi_level_percent": {"Pd 4d": 31, "Si 3p": 18, "Ba 5d": 13, "Au 5d": 2, "the rest": 36}, "states_at_the_fermi_level_per_eV_per_atom_of_its_element": {"Ba 5d": 0.21, "Pd 4d": 0.17, "Au 5d": 0.063, "Si 3p": 0.58}}, "ground_state": {"method": "r²SCAN", "program": "our DFT code", "energy_above_hull_meV_per_atom": 35, "magnetic_order": "none"}, "notes_on_the_results": {"notes": ["Within 1.5 eV of the Fermi level the density of states, per eV and atom and averaged over about 0.1 eV, is highest (1.91) at the lower end of that range. Within 1.5 eV of the Fermi level it is lowest (0.22) at −0.45 eV."]}, "run_times": {"this_property": ["Our DFT code, r²SCAN single point with density of states, 2 runs (10 atoms, 8×8×8 k-mesh, 14×14×14 k-mesh for the density of states): 77 to 83 s each on 16 vCPUs (AMD EPYC).", "Of these, the runs added for the analysis of the shells (methods run: r²SCAN) used 21 vCPU-minutes.", "Of these, the runs added for the analysis of the Fermi level (methods run: r²SCAN) used 22 vCPU-minutes.", "A calculation may also rest on runs that weren't added for it."]}}